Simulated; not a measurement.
{"formula": "Y2(CO3)3", "space_group": "I2_13", "property": "point defect", "of": {"defect": "Mg on Y's site"}, "method": {"name": "r²SCAN supercell at one k-point, searched from several starting structures in PBEsol, corrected for its size, and set against HSE06's band edges", "program": "VASP 6.6.1, with our DFT code for the band edges and the permittivity, and pydefect 0.10.1 for the correction", "known_error": "Twenty-four acceptors' levels were 0.26 eV from measured ones on average, and mostly too deep; formation energies were 0.5 eV off for Schottky and Frenkel pairs, nearly all in halides, and a like calculation of neutral oxygen vacancies was 0.8 eV off."}, "notes": ["Each charge's spin was chosen at a k-point that splits degenerate levels, and in PBEsol unless another came close there, so a higher one may be the true one. Only the nearest neighbours are listed, so longer bonds may be left out.", "The remaining notes are on the crystal's structure and ground state.", "The gap in r²SCAN is typically 20 to 30% too narrow, by our tests."], "caution": "Some of these results are doubtful; see the notes after them.", "structure": {"cell": {"a": 9.12}, "sites": [["Y", "8a", 0.0281, 0.0281, 0.0281], ["C", "12b", 0.3371, 0, 0.25], ["O", "12b", 0.4778, 0, 0.25], ["O", "24c", 0.0032, 0.3723, 0.2694]], "relaxed_in": "r²SCAN", "starting_structure": "a guess, made by putting other elements into another crystal's structure, and relaxing or resizing it with learned potentials"}, "values": {"stable_charges": null, "transition_levels": null, "formation_energy_with_fermi_level_at_valence_band_top_eV": null, "formation_energy_with_fermi_level_in_mid_gap_eV": null}, "ground_state": {"method": "r²SCAN", "program": "our DFT code", "energy_above_hull_meV_per_atom": 0, "magnetic_order": "none"}, "notes_on_the_results": {"notes": ["Charges from +3 to −1 were calculated, in a supercell of 112 atoms whose images lie 12.9 Å apart. There, at one mean-value k-point, away from Γ, VASP relaxed 17 defect structures with PBEsol, and then, with r²SCAN, the best at each charge that the defect held. A relaxation stops, often at its first step in the second functional, once it is predicted to gain under 4 meV more in the first or 8 meV in the second, and that gain is counted. One that runs out of steps may have up to 50 meV left. The size correction (after Kumagai and Oba) uses a static permittivity of 7.4.", "The band edges are HSE06's, by our DFT code, 7.7 eV apart. Aligned by the mean electrostatic potential, HSE06's valence-band top lies 0.86 eV below r²SCAN's, and its conduction-band bottom 0.44 eV above r²SCAN's, whose gap is 6.43 eV with the supercell's settings. Unless it is said below, a deep level stays put while those edges move, so its depth changes by that edge's shift.", "The defect's levels aren't settled, since at a charge of 0 a run didn't finish or didn't settle.", "The study goes on without counting those runs of the defect, so none of the numbers below is settled. As the Fermi level rises through the gap, the defect's charge goes from +2 to 0, then −1. (+2/0) isn't settled: it comes out 0.62 eV above the valence-band top and 7.11 eV below the conduction-band bottom, but would move towards the trapped hole's level by as much as that one is too deep, divided by its change of charge. The crossing (+2/−1) doesn't depend on that, and lies 1.24 eV above the valence-band top. (0/−1) lies 2.47 eV above the valence-band top and 5.26 eV below the conduction-band bottom: its hole traps itself on and around one O (one with 1 C and 2 Y neighbours). That comes from the closed shell's own orbital, counted from the band edge, which avoids the self-interaction that spreads such a carrier. This level moves with that edge, so HSE06's shift is no part of its depth. A missing state could only deepen the acceptor level.", "At a charge of −1, it has 6 O at 2.10 to 2.15 Å and 3 C at 2.99 Å, where Y had 9 O at 2.35 to 2.55 Å and 3 C at 2.83 Å (of which 3 O are now 3.15 Å away), and lies 0.5 Å off the site. At a charge of +2, with three unpaired electrons and 76% of the atoms' spin on six O, it has 6 O at 2.02 to 2.11 Å, where Y had 9 O at 2.35 to 2.55 Å and 3 C at 2.83 Å (of which 3 C are now 3.05 Å away and 3 O are now 3.53 Å away), and lies 0.7 Å off the site, and 3 O atoms have moved 0.7 Å off their sites. At a charge of 0 the defect has the trapped hole. 51% of its orbital is on one O, with 44% in all on two more O nearby. The first O's bond to C, of 1.31 Å, shortens by 0.02 Å, and its 2 bonds to Y, of 2.34 to 2.37 Å, lengthen by between 0.25 and 0.79 Å. At another O, the angle between its two bonds opens from 96° to 120°.", "Formation energy, not settled: 0.39 eV with the Fermi level in mid-gap (0.54 eV at the valence-band top and −3.48 eV at the conduction-band bottom), under the conditions of growth that favour the defect most, with chemical potentials, counted from the elements at 0 K, of −5.86 eV for Mg and −9.24 eV for Y, in equilibrium with O₂ gas at 1000 K and 1 bar, solid CO₂ from the Materials Project and solid MgCO₃ from the Materials Project. Where the energy is below zero, the defect would form until it had moved the Fermi level.", "At a charge of 0 the defect can capture an electron from the conduction-band bottom, which frees 5.26 eV. Its luminescence isn't settled, since its levels aren't, so these numbers are only for information. The atoms then move, by 7.8 amu^½ Å in mass-weighted distance, and give 1.92 eV to phonons, so the emission peaks at 3.34 eV. Of that relaxation, 0.50 eV is the correction for the cell's size, mostly for the ions' polarisation beyond it. The motion and its forces are only those within the cell. By the forces that set off that motion, the phonons' mean energy is 62 meV, and so the Huang–Rhys factor is 31. That makes the band 0.81 eV wide at half its height in the cold, and 0.89 eV at 300 K. The two states' parabolas cross 1.5 eV up, which is the classical barrier to capture without light. Any error in HSE06's gap passes into these energies."]}, "run_times": {"this_property": ["Our DFT code, r²SCAN single point (28 atoms, 3×3×3 k-mesh): 11 s on 4 vCPUs (AMD EPYC).", "Our DFT code, HSE06 single point with band energies (28 atoms, 3×3×3 k-mesh, bands at 3 k-points): 75 s on 16 vCPUs (AMD EPYC).", "Our DFT code, r²SCAN single point with band energies (28 atoms, 4×4×4 k-mesh, bands at 4 k-points): 17 s on 4 vCPUs (AMD EPYC).", "Our DFT code, r²SCAN DFPT Γ-point phonons, permittivity and Born charges with their ground state (28 atoms, 3×3×3 k-mesh, further k-points of its own for the field's response): 43 s on 16 vCPUs (AMD EPYC).", "pydefect, finite-size charge corrections, 28 runs: 1 to 4 s each on 4 vCPUs, summing to 60 s.", "Its runs, timed or not, include those on the perfect crystal, and any on an element, but not those behind its hull of competing phases."]}}